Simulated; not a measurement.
{"formula": "Ba2Mo15Se19", "space_group": "R-3c", "property": "band gap", "method": {"name": "HSE06, without phonons or spin–orbit coupling", "program": "dft", "known_error": "In our tests HSE06 closed several narrow gaps, of up to 0.3 eV, and an optical one of 0.75 eV. A zero can also be false where the real crystal has a lower symmetry."}, "notes": ["The calculation keeps the crystal's symmetry, so it could miss a gap that needs orbitals or charges to order, or atoms to pair."], "values": {"band_gap_eV": 0.0}, "measured": ["Measured: band gap 0 eV (rhombohedral In2Mo15Se19 type, a metal, no gap)."], "structure": {"cell": {"a": 9.937, "c": 57.814}, "sites": [["Ba", "12c", 0, 0, 0.1162], ["Mo", "18e", 0.1554, 0, 0.25], ["Mo", "36f", 0.0091, 0.1553, 0.7112], ["Mo", "36f", 0.0163, 0.1615, 0.9809], ["Se", "12c", 0, 0, 0.0544], ["Se", "12c", 0, 0, 0.1757], ["Se", "18e", 0.6964, 0, 0.25], ["Se", "36f", 0.0145, 0.3821, 0.684], ["Se", "36f", 0.0164, 0.3745, 0.9529]], "relaxed_in": "r²SCAN", "starting_structure": "a calculated one from the Materials Project"}, "ground_state": {"method": "r²SCAN", "program": "dft", "energy_above_hull_meV_per_atom": 0, "band_gap_eV": 0.0, "magnetic_order": "none"}, "notes_on_the_results": {"notes": ["The bands touch, cross or nearly do, so any gap is under 0.05 eV.", "The band edges aren't followed once the gap has closed, so how far the bands overlap or have crossed is unknown.", "The remaining notes are on the crystal's structure and ground state.", "The ground state's Fermi level lies about 0.1 eV below a gap of about 0.8 eV, with 8 holes between them for every 72 atoms."]}, "run_times": {"this_property": ["HSE06 single point with band energies (72 atoms, 4 k-points, bands at 2 k-points): 2.2 min on 32 vCPUs (Intel Xeon).", "HSE06 single point (72 atoms, 4 k-points): 70 s on 32 vCPUs (Intel Xeon).", "Together these used 1.8 vCPU-hours."]}}